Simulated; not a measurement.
{"formula": "TlBr", "space_group": "Pm-3m", "property": "the optical frequencies, with the atoms that move in each", "method": {"name": "lattice dynamics at Γ, starting from the crystal as relaxed in optB86b-vdW", "program": "VASP 6.6.1", "run_in": "optB86b-vdW", "as_run": ["VASP calculated the vibrations at Γ from displacements in optB86b-vdW, for the relaxed crystal."], "in_general": "The harmonic frequencies at the zone centre of the primitive cell are calculated in the ground state's own method and magnetic order, for a metal or an insulator. They leave out the longitudinal shift, anharmonicity and the rest of the zone, so they can't show that a crystal is stable. Against 15 or more crystals' measurements, r²SCAN's and HSE06's highest frequency was typically 2 or 3% off, more if soft. Our DFT code gives the force constants, or VASP the forces on displaced atoms, from which our own scripts take them. The scripts impose the crystal's symmetry and the acoustic sum rule, and find the modes."}, "notes": ["VASP calculated the vibrations at Γ from displacements in optB86b-vdW, for the relaxed crystal."], "structure": {"cell": {"a": 3.963}, "sites": [["Tl", "1a", 0, 0, 0], ["Br", "1b", 0.5, 0.5, 0.5]], "relaxed_in": "optB86b-vdW", "starting_structure": "a measured one from the Crystallography Open Database"}, "values": {"lowest_optical_vibration_at_Γ_in_cm⁻¹": 44, "highest_vibration_at_Γ_without_the_longitudinal_shift_in_cm⁻¹": 44}, "notes_on_the_results": {"notes": ["Optical vibrations at Γ in cm⁻¹: 44 (×3). Its kinetic energy is 72% Br and 28% Tl. In a polar crystal these are the transverse frequencies.", "Each element's frequency in cm⁻¹, if one of its atoms moved in every primitive cell, all in step, with the other atoms held, as a root mean square over sites and directions: Tl 23 and Br 37. That leaves out the forces between an atom and its own copies, the nearest 4.0 Å away, so an atom that moved alone could be far faster. The root mean square of all the frequencies at Γ, with the three acoustic ones as zero, is 31 cm⁻¹."]}, "run_times": {"this_calculation": ["VASP, optB86b-vdW forces in one displaced cell for Γ phonons, 2 runs (2 atoms, 256 k-points): 22 s each on 16 vCPUs."]}}